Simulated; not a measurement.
{"formula": "Sr4Ti4O11", "space_group": "Amm2", "property": "band gap", "method": {"name": "HSE06, without phonons or spin–orbit coupling", "program": "dft", "known_error": "In our tests HSE06 and r²SCAN disagreed on which magnets are half-metals, as on Co₂MnSi and Co₂FeSi, and we have no test of one spin's gap against measurement."}, "notes": ["HSE06 exaggerates a metal's splitting of the spins, and can make a half-metal of one that really has no such gap, or no moments.", "The calculation keeps the crystal's symmetry, so it could miss a gap that needs orbitals or charges to order, or atoms to pair.", "The remaining notes are on the crystal's structure and ground state.", "r²SCAN+U can choose the wrong magnetic order, or give one to a crystal that really has none."], "caution": "The crystal's structure or ground state is in some doubt; see the notes after the results.", "structure": {"cell": {"a": 7.867, "b": 7.846, "c": 7.842}, "sites": [["Sr", "4c", 0.2363, 0, 0], ["Sr", "4c", 0.2406, 0, 0.4989], ["Ti", "4d", 0, 0.2475, 0.7485], ["Ti", "4e", 0.5, 0.2365, 0.2488], ["O", "2a", 0, 0, 0.2543], ["O", "2a", 0, 0, 0.7388], ["O", "2b", 0.5, 0, 0.2048], ["O", "4d", 0, 0.2417, 0.9973], ["O", "4e", 0.5, 0.2209, 0.4926], ["O", "8f", 0.2543, 0.2398, 0.7468]], "relaxed_in": "r²SCAN+U (U = 1.4 eV on Ti)", "starting_structure": "a calculated one from the Open Quantum Materials Database"}, "values": {"band_gap_eV": 0.0, "gap_of_one_spin_eV": 3.98, "sizes_of_the_largest_moments_within_atomic_spheres_μB": {"Ti": 0.27}}, "ground_state": {"method": "r²SCAN+U", "program": "dft", "energy_above_hull_meV_per_atom": 44, "band_gap_eV": 0.0, "magnetic_order": "ferromagnetic", "kind_of_order_is_decided_in_this_method": false}, "notes_on_the_results": {"notes": ["It is a half-metal in HSE06: the minority spin has a gap of 3.98 eV, with the Fermi level about 3.8 eV above the gap's lower edge.", "In r²SCAN+U it is a half-metal too.", "The remaining notes are on the crystal's structure and ground state.", "The crystal's relaxation began in space group P1 with 19 atoms in the primitive cell, and ended within 0.03 Å of the higher symmetry of space group Amm2.", "The lowest calculated mixture of competing phases rests on the fitted energy of Ti, with which that metal's compounds are usually off by 0.1 eV for each of its atoms, and seldom by over 0.3. Alloys and other metal-rich compounds of Ti are left out in r²SCAN+U, and one of them might lower the mixture.", "The magnetic order is undecided, since the lowest states are too close to rank with confidence.", "The crystal comes out as a metal with its U, which suits insulators: a U favours moments, and an order of charges or orbitals that would open a gap can be missed."]}, "run_times": {"this_property": ["HSE06 single point with band energies, 2 runs (19 atoms, 75 k-points, bands at 8 k-points, spin-polarised): 9.8 to 25 min each on 16 vCPUs (AMD EPYC).", "PBEsol+U single point, 2 runs (19 atoms, 16 k-points, spin-polarised): 10 to 21 s each on 4 vCPUs (AMD EPYC).", "PBEsol+U search for the lowest filling of the orbitals (19 atoms, 16 k-points, spin-polarised, light settings): 72 s on 4 vCPUs (AMD EPYC).", "Together these used 9.3 vCPU-hours."]}}